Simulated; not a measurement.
{"film": "Mo", "face": "Mo(111)", "precursor": "Mo((CH3)3CN)2(N(CH3)2)2", "co_reactants": ["B2H6"], "abbreviations": {"tmm": "trimethylenemethane, C4H6"}, "about": "A calculated cycle of thermal atomic layer deposition (ALD), in growth on one face of the film itself, so it says nothing of nucleation on another material. Its values are calculated, and use a measurement only where they say so. The precursor and the process may never have been tried, and volatility wasn't calculated. * marks an adsorbed species, (g) a gas and (s) a solid. Formulas show which atoms are joined, and no multiple bonds.", "caveat": "In rev-vdW-DF2's tests of this slab with Cl, CO and an adatom, a finer k-mesh than the energies' moved an energy of adsorption by up to 0.03 eV (1.5%), a wider cell (where the site was the same) by 0.010 eV (0.6%), and more held layers by 0.06 eV (3.7%), where the percentages are of those energies' mean size.", "series": ["Thermal ALD on Mo(111) with B2H6, in which the metal's precursor changes", "Thermal ALD on Mo(111) from Mo((CH3)3CN)2(N(CH3)2)2, in which the co-reactant changes", "Thermal ALD from Mo((CH3)3CN)2(N(CH3)2)2 and B2H6, in which the film or its face changes"], "conditions": "Mo((CH3)3CN)2(N(CH3)2)2 at 10 Pa for 2 s, then B2H6 at 100 Pa for 10 s, each followed by 5 s in vacuum. Single BH3 units are in equilibrium with larger molecules, which are taken to land as such units with no barrier.", "method": {"slab": "The slab was cut from the crystal at rev-vdW-DF2's lattice (a = 3.149 Å), and is 9.7 Å thick, with its lowest 50% of atoms held. In rev-vdW-DF2 its surface energy is 8% above that of the lowest face that was tried, (110).", "dft": "Plane-wave PAW DFT in our DFT code. Each adsorbed fragment and each step was calculated alone on a slab about 11 to 14 Å wide. Learned potentials proposed poses and paths, and rev-vdW-DF2 gave the structures and the adsorbates' harmonic vibrations. r²SCAN+rVV10, optB88-vdW and RPBE are single points on those. optB88-vdW is close kin to rev-vdW-DF2, so their agreement shows little. RPBE has no dispersion, and can leave a molecule unbound on those structures, which acts as a false barrier to its landing, so its kinetics means little for bulky precursors.", "network": "The steps were listed by rule: the loss of each ligand, the scissions of small fragments, chosen transfers of H and of ligands, and the ways to volatile products. A step outside that list may be faster. A metal complex or silane that any of our cycles doses is taken only in the pose in which it lands, even where a step makes it on the face. Some have a form that is lower by 0.2 to about 2 eV, so such a step can be far too slow. A larger ligand breaks down only by the one or two routes that a rough search with the learned potential PET-MAD found easiest, and takes H in one order. That choice matters: for one Ru precursor, adding other cycles' carbon fragments cut the growth 7 to 600 times, and the precursor's own deposition thousands of times.", "rates": "Harmonic transition-state theory, on the adsorbates' own modes less a saddle's lowest, with those under 50 cm⁻¹ raised to that, and ideal gases with their full entropy. There's no tunnelling, and equivalent paths count once. Diffusion and a molecule's landing in its adsorbed state are assumed to have no barrier. An atom joins or leaves a solid, with no barrier, as a bare adatom. On a flat face a lone one usually lies well above the solid, so the last ligand may leave more easily at a real step or island. A metal atom can also do so with one of the face's O, as at a kink, and in a further run with one halogen. Either can give etching, which may or may not be real. Where DFT's layers of a compound film's own elements, or of Al or Zn, gather into islands, atoms also pass straight between those and the solids, which can speed etching as well as growth, though a step's values are a lone adatom's. Other atoms first have to leave theirs.", "simulation": "Our own mean-field rate equations, with 15 sites a nm² and nothing fitted to measurements, ran from the clean face for up to 100 cycles. Residues can go on building up for thousands, so even a growth that isn't marked as still changing may later fall, or stop. By-products never return, one with a metal, Si or B but no C or H leaves no faster than its vapour pressure in that functional allows (where it isn't also a reactant, and the calculated solids and 100 Pa of O2 can make it up; RPBE's is often many powers of ten above the others', and can give false etching), and the face keeps its structure. In a cycle, residues stay on top and block the face, and a solid that their chemical potentials favour is only noted. The precursor was also run by itself, on the steps that all its cycles on this face share, and once more with its metal's carbides, nitrides, oxides and phosphides free to grow and one atomic layer of the film within reach. Any carbon of its own can also become graphite, with no barrier, in a third such run, and in no other. In those three its own O, and its N except on a nitride, are crowded as its other fragments are. No other solid has a surface of its own, so the model can miss the growth of an oxide that ends a real window. The cycles ended sooner only where they repeated exactly, or were very slow to integrate. Any others are marked as still changing if their deposit varied by over 5% plus 0.005 atoms a nm² in the last 30, unless they swing. A swing's mean can depend on the time steps. Si or B that nothing takes up stays adsorbed, so its dose limits itself by assumption. Bare foreign adatoms that are under 1e-20 a site name no solid, unless the face also holds islands of them, or bare carbon chains.", "crowding": "A fragment's binding weakens as in DFT's layers of it, or of one with the same two or more atoms other than H, and steeply beyond the densest, which a small cell can make too sharp for a large ligand. Any other, and NH3, is raised by the layer's spreading pressure times its van der Waals footprint, and if it's volatile by at most its binding. Any attraction in DFT's layers is left out, unless single atoms gather into islands. A gas with a calculated vapour pressure counts as volatile above 1e-4 Pa, a sharp switch that can itself start or stop the growth. Only this cycle's own layers lend their curves, so another cycle on this face may crowd the same fragment differently. A molecule that may lie on top of the layer takes almost no room, so one that evaporates slowly can pile up past a layer. A metal complex's saddle is raised as its reactants are, and any other by the mean of its two sides. There are no hydrogen bonds between unlike species, so NH3 and H2O are hindered too much. In 5678 of our rev-vdW-DF2 calculations of a fragment or a saddle in a layer of another, made after this rule was chosen, the mean rise was 0.52 eV, and 0.80 eV by this rule, whose mean error was 0.50 eV (77% of the rises' mean size). 40% of those layers were of O, CO, Cl or F, and 75% on pure metals. A full layer can jam, since a step's products need their whole size in it, which can give a false lack of growth. Growth can be very sensitive to those sizes: making one residue 7% smaller cut one cycle's a hundredfold, and giving fragments that differ only in H their own sizes, in place of one, moved some onsets by over 200 K, in several functionals alike. The model also assumes that H crowds only H, that bare metal atoms crowd only each other, that a co-reactant's own O, N, halogen, Si, B, Al or Zn species crowd only each other (but for O beside a halide or oxide precursor), and that all the rest crowd each other. In DFT's layers those groups do crowd each other. The assumption stands in for a real layer's defects and for reactions on top of it, so the groups' amounts can add up to more than a real face holds. One further run has a single group. Where a layer was calculated in two cells, and its lone fragment binds more strongly in the wider one than in the narrower, that gain is left out, as is any smaller repulsion. B with one or two H or halogens and no layer of its own is assumed to be crowded as B is, since by its footprint a full layer of B could never leave."}, "checks_against_measurements": ["This model missed our pass mark against published processes (70% of each outcome right, and temperatures within 50 K, better than guessing their median and 75% in order). So did an earlier version, whose cases guided its changes. It ran at its own doses, on flat faces, and is fitted to no case, but wasn't built blind to any. Growth counted, self-limited or not, at any temperature that the paper tried, unless one foreign solid stayed favoured. The figures are rev-vdW-DF2's. Its new cases are too few for a pass. Of 6 processes that grew the metal, it grew it in 3, but all of those are just old cases with one more dose. In 6 that grew an oxide or a nitride, it grew no metal, but nothing else either. For 7 precursors, its temperatures of decomposition were a mean 219 K from the published ones (42% of the absolute temperature; +162 K with its sign), or 120 K (23%; +40 K) if their carbon can become graphite, against 85 K for guessing their median. Many of the published ones are only upper bounds, and one is disputed. On the old cases, which are no test of the changes, it grew the metal in 19 of the 24 that did (RPBE in 4, and rev-vdW-DF2 in 2 if every adsorbate crowds every other), and wrongly in 3 of the 11 that didn't. It was off by 78 K (16%; +58 K) in 18 lowest reported temperatures of growth, against 47 K for guessing, and by 267 K (50%; +255 K) in 8 of decomposition, or 126 K (24%; +37 K) with graphite, against 86 K. Temperatures outside 50 to 650 °C count as those ends, and without graphite 9 of the 15 precursors didn't decompose below 650 °C. Most of the processes that grew the metal burn the ligands of Ru, Rh or Ir, and none confirms the model's growth from a chloride, or of a silicide or an aluminide.", "The model also missed our pass mark on published processes for Co, Cu, Ni, Pt, W and four nitrides, with no silicide or aluminide among them. They were listed beforehand, but the model was then changed after runs on closely related cycles, and a few weren't calculated. In rev-vdW-DF2 it grew the metal in 13 of 15 that did (7 if every adsorbate crowds every other, and 4 in RPBE), though two of those were only a Cu precursor's own decomposition. The count stayed at 13 until more of nitrogen's steps were added, which made it 14, but that came after these results had been seen, so the gain is no test. It grew the metal in just 2 of 12 more that had been set aside as poorer tests. It grew a conducting nitride in 2 of 10 that did, and only from 450 °C. Of 28 that gave an oxide, another nitride or nothing, it wrongly grew the conductor in 11 (4 with that crowding), and nothing in 14. With O₂ or O₃ as the only co-reactant, all 12 processes of Co, Cu, Ni and W really gave oxides, but it gave the metal in 7. It was off by a mean 122 K (23% of the absolute temperature; +89 K with its sign) in 11 lowest reported temperatures of growth, most of all on the nitrides, against 79 K for guessing their median. In 11 temperatures of decomposition, many only bounds and none on Cu or Ni, it was off by 264 K (51%; +264 K), or 135 K (26%; +84 K) with graphite, against 66 K. Those figures count as 650 °C the 2 that didn't grow below that, and the 7 that didn't decompose (1 with graphite).", "Against the tabulated enthalpies of 26 whole reactions of 12 precursors (halides, carbonyls and RuO₄), for each molecule of precursor, the mean absolute error was 1.57 eV (47% of the mean size) in rev-vdW-DF2, 1.59 (47%) in r²SCAN+rVV10, 1.94 (57%) in optB88-vdW and 1.76 (52%) in RPBE. Every one was too far uphill in every method, so the methods' spread doesn't show this error. VASP repeated three of them in all but RPBE, and was a further 0.05 to 0.36 eV uphill (2% to 13% of the error). In rev-vdW-DF2, 93 differences between them of over 0.3 eV (5.1 on average) were 15% off, and 95% had the right sign. So rev-vdW-DF2 missed our pass mark (0.5 eV and 15%). For 3 that burn two precursors' ligands, the mean absolute error was 5.53 eV (8.9% of the mean size) in rev-vdW-DF2, 4.46 (7.1%) in r²SCAN+rVV10, 5.67 (9.1%) in optB88-vdW and 4.88 (7.8%) in RPBE. So rev-vdW-DF2 missed our pass mark (the same).", "Against 15 barriers of small molecules on Ru, Rh, Ir and NiAl, derived from measurements (three are those of functionals that match molecular beams, one of them RPBE), the mean absolute error was 0.41 eV (46% of the mean size) in rev-vdW-DF2, 0.50 (55%) in r²SCAN+rVV10, 0.35 (39%) in optB88-vdW and 0.16 (18%) in RPBE. On average rev-vdW-DF2 put the 7 from the gas 0.56 eV (77%) too low, the 5 splittings on the surface 0.29 eV (31%) too low and the 3 recombinations 0.28 eV (22%) too high. In rev-vdW-DF2, 29 differences between them of over 0.2 eV (0.87 on average) were 58% off, and 86% had the right sign. So rev-vdW-DF2 missed our pass mark (0.2 eV and 25%, with differences under 50% off and 85% right in sign). RPBE met it. Trends between faces are barely tested. No measured case had a halogen, a precursor or a large ligand, or was on Mo or a silicide.", "Against 9 binding energies of H, O and small molecules on Ru, Rh and Ir, derived from measurements, the mean absolute error was 0.33 eV (29% of the mean size) in rev-vdW-DF2, 0.49 (43%) in r²SCAN+rVV10, 0.33 (29%) in optB88-vdW and 0.29 (25%) in RPBE. In rev-vdW-DF2, all of them were too strong. RPBE's error is mostly that of NH₃ and two alkanes, which it binds too weakly or not at all. In rev-vdW-DF2, 7 differences between them of over 0.2 eV (0.61 on average) were 25% off, and 100% had the right sign. So rev-vdW-DF2 missed our pass mark (0.2 eV and 25%, with differences under 50% off and 85% right in sign). Trends between faces are barely tested. No measured case had a halogen, a precursor or a large ligand, or was on Mo or a compound."], "this_network": {"fragments": 91, "steps": {"with a saddle": 132, "with an estimated top": 1}, "layers": 15}, "how_steps_are_given": "Each functional's list is the reaction energy and the barrier (electronic, in eV), and log10 of the rate constant per second at 200, 300 and 400 °C. All are for the bare face, and count from reactants that lie apart, so crowding changes them. A rate is the constant times each reactant's coverage, and a landing's is for one site at its dose's pressure. The bonds and the prefactor are rev-vdW-DF2's, and the prefactor goes with the electronic barrier at 300 °C. The lists of fastest steps rank only scissions, chosen transfers and desorption, and not additions or most other reverse steps, which may be faster.", "cycle": {"simulation": "rev-vdW-DF2's at 400 °C", "outcome": "no growth of Mo, with solid B favoured", "route": "A closed route for one unit of film, which doesn't run at any useful rate. It's pieced together from the commonest steps in any of that simulation's cycles, with a preference for taking up a co-reactant and for ordinary by-products.", "net": {"reaction": "Mo((CH3)3CN)2(N(CH3)2)2(g) + 2 BH3(g) → Mo(s) + 2 BH2N(CH3)2(g) + 3 C2H4(g) + 2 HCN(g) + 3 H2(g)", "electronic energy, and free energy at 200, 300 and 400 °C with each gas at 1 bar, in eV": {"rev-vdW-DF2": [3.39, -2.17, -3.17, -4.17], "r²SCAN+rVV10": [3.99, -1.57, -2.57, -3.57], "optB88-vdW": [3.42, -2.13, -3.13, -4.13], "RPBE": [2.12, -3.44, -4.44, -5.43]}, "agreement": "The functionals agree on the sign at 300 °C, where they differ by up to 1.87 eV, or 56% of its mean size.", "by_other_methods": {"about": "Enthalpy at 298 K, partly from measurement. The gases and the solid's free atoms are in each method, in Gaussians, with rev-vdW-DF2's vibrations. The atoms condense by their elements' measured enthalpies of sublimation (CRC Handbook, 2000), and a compound forms from its elements in rev-vdW-DF2. It has no spin–orbit coupling, whose lowering of a heavy atom would put deposition further downhill. No rate or simulation uses it. Against the tabulated enthalpies of 12 reductions of gaseous halides and oxides by H₂, the mean absolute error was 0.46 eV (20% of the mean size) in ωB97M-V, 0.55 (23%) in ωB97M(2) and 0.35 (15%) in CCSD(T). So ωB97M-V missed our pass mark (0.5 eV and 15%). On the 26 reactions by which the slabs' methods were checked, the mean absolute error was 0.72 eV (21% of the mean size) in ωB97M-V, 0.85 (25%) in ωB97M(2) and 0.32 (9.4%) in CCSD(T). On the 3 that burn ligands, the mean absolute error was 1.68 eV (2.7% of the mean size) in ωB97M-V, 1.68 (2.7%) in ωB97M(2) and 0.32 (2.1%) in CCSD(T) (on the 1 that gave a value). No scored case had Rh or Ir.", "enthalpy_at_25_°C_eV": {"ωB97M-V": 1.13, "ωB97M(2)": 2.03}}}, "doses": [{"dose": "Mo((CH3)3CN)2(N(CH3)2)2", "sum": "Mo((CH3)3CN)2(N(CH3)2)2(g) + 4 B* → Mo(s) + 2 BH2N(CH3)2(g) + 2 HCN(g) + 3 H2(g) + 2 BH3(g) + 3 C2*", "steps": [{"step": "Mo((CH3)3CN)2(N(CH3)2)2(g) → Mo((CH3)3CN)2(N(CH3)2)2*", "rev-vdW-DF2": [-4.77, 0.0, 3.7, 3.6, 3.6], "r²SCAN+rVV10": [-5.59, 0.0, 3.7, 3.6, 3.6], "optB88-vdW": [-4.68, 0.0, 3.7, 3.6, 3.6], "RPBE": [-0.34, 0.0, -3.6, -4.3, -4.7]}, {"step": "Mo((CH3)3CN)2(N(CH3)2)2* → Mo((CH3)3CN)2(N(CH3)2)* + N(CH3)2*", "rev-vdW-DF2": [-1.78, 0.18, 10.6, 11.0, 11.3], "r²SCAN+rVV10": [-1.79, 0.23, 10.0, 10.5, 10.9], "optB88-vdW": [-1.86, 0.11, 11.3, 11.6, 11.8], "RPBE": [-2.56, 0.02, 12.2, 12.4, 12.5], "bonds_at_the_saddle": "Mo–N 2.62 Å", "log10_prefactor": 12.6}, {"step": "Mo((CH3)3CN)2(N(CH3)2)* → Mo((CH3)3CN)2* + N(CH3)2*", "rev-vdW-DF2": [-0.87, 0.11, 12.4, 12.6, 12.7], "r²SCAN+rVV10": [-1.09, 0.09, 12.6, 12.7, 12.8], "optB88-vdW": [-0.73, 0.13, 12.2, 12.4, 12.6], "RPBE": [-0.65, 0.05, 13.0, 13.1, 13.1], "bonds_at_the_saddle": "Mo–N 2.70 Å", "log10_prefactor": 13.5}, {"step": "Mo((CH3)3CN)2* → Mo(CH3C(CH2)(CH3)N)((CH3)3CN)* + H*", "rev-vdW-DF2": [-0.08, 0.75, 6.7, 7.8, 8.6], "r²SCAN+rVV10": [-0.1, 0.83, 5.9, 7.1, 8.0], "optB88-vdW": [-0.09, 0.82, 6.0, 7.2, 8.1], "RPBE": [-0.04, 0.85, 5.7, 7.0, 7.9], "bonds_at_the_saddle": "C–H 1.61 Å", "log10_prefactor": 14.4}, {"step": "Mo(CH3C(CH2)(CH3)N)((CH3)3CN)* → Mo((CH3)3CN)* + CH3C(CH2)(CH3)N*", "rev-vdW-DF2": [0.6, 1.22, 0.4, 2.6, 4.2], "r²SCAN+rVV10": [0.59, 1.28, -0.2, 2.1, 3.7], "optB88-vdW": [0.71, 1.26, 0.0, 2.3, 3.9], "RPBE": [0.78, 1.29, -0.3, 2.0, 3.6], "bonds_at_the_saddle": "Mo–N 3.15 Å", "log10_prefactor": 13.4}, {"step": "Mo((CH3)3CN)* → Mo(CH3C(CH2)(CH3)N)* + H*", "rev-vdW-DF2": [-0.09, 0.8, 5.7, 6.9, 7.8], "r²SCAN+rVV10": [-0.18, 0.87, 5.0, 6.3, 7.3], "optB88-vdW": [-0.02, 0.88, 4.9, 6.2, 7.2], "RPBE": [0.05, 0.91, 4.5, 6.0, 7.0], "bonds_at_the_saddle": "C–H 1.63 Å", "log10_prefactor": 14.0}, {"step": "Mo(CH3C(CH2)(CH3)N)* → Mo* + CH3C(CH2)(CH3)N*", "rev-vdW-DF2": [0.17, 0.8, 4.7, 6.2, 7.2], "r²SCAN+rVV10": [0.24, 0.92, 3.5, 5.2, 6.4], "optB88-vdW": [0.18, 0.75, 5.3, 6.7, 7.6], "RPBE": [0.41, 0.86, 4.2, 5.7, 6.8], "bonds_at_the_saddle": "Mo–N 2.99 Å", "log10_prefactor": 13.3}, {"step": "CH3C(CH2)(CH3)N* → CH3C(CH2)CH3* + N*", "times": "2", "rev-vdW-DF2": [-0.6, 0.42, 9.0, 9.8, 10.3], "r²SCAN+rVV10": [-0.61, 0.48, 8.4, 9.3, 9.9], "optB88-vdW": [-0.6, 0.4, 9.2, 10.0, 10.5], "RPBE": [-0.64, 0.36, 9.7, 10.4, 10.8], "bonds_at_the_saddle": "C–N 2.02 Å", "log10_prefactor": 13.5}, {"step": "CH3C(CH2)CH3* → CH3C(CH2)CH2* + H*", "times": "2", "rev-vdW-DF2": [-0.38, 0.21, 11.8, 12.0, 12.1], "r²SCAN+rVV10": [-0.46, 0.21, 11.7, 11.9, 12.1], "optB88-vdW": [-0.41, 0.24, 11.4, 11.7, 11.9], "RPBE": [-0.4, 0.21, 11.7, 11.9, 12.1], "bonds_at_the_saddle": "C–H 1.50 Å", "log10_prefactor": 13.8}, {"step": "CH3C(CH2)CH2* → tmm* + H*", "times": "2", "rev-vdW-DF2": [-0.43, 0.34, 10.1, 10.5, 10.8], "r²SCAN+rVV10": [-0.5, 0.36, 9.9, 10.4, 10.7], "optB88-vdW": [-0.43, 0.42, 9.3, 9.8, 10.2], "RPBE": [-0.39, 0.46, 8.9, 9.5, 10.0], "bonds_at_the_saddle": "C–H 1.51 Å", "log10_prefactor": 13.5}, {"step": "tmm* → CH2C(CH)CH2* + H*", "times": "2", "rev-vdW-DF2": [0.0, 0.87, 5.1, 6.4, 7.4], "r²SCAN+rVV10": [-0.05, 0.93, 4.4, 5.9, 7.0], "optB88-vdW": [0.08, 0.95, 4.1, 5.7, 6.8], "RPBE": [0.12, 1.02, 3.4, 5.1, 6.3], "bonds_at_the_saddle": "C–H 1.82 Å", "log10_prefactor": 14.1}, {"step": "CH2C(CH)CH2* → CH2C(C)CH2* + H*", "times": "2", "rev-vdW-DF2": [-0.5, 0.34, 10.8, 11.2, 11.4], "r²SCAN+rVV10": [-0.56, 0.32, 10.9, 11.3, 11.6], "optB88-vdW": [-0.43, 0.46, 9.4, 10.0, 10.5], "RPBE": [-0.4, 0.47, 9.4, 10.0, 10.5], "bonds_at_the_saddle": "C–H 1.35 Å", "log10_prefactor": 14.1}, {"step": "CH2C(C)CH2* → CH2C(C)CH* + H*", "times": "2", "rev-vdW-DF2": [-0.4, 0.49, 9.1, 9.8, 10.3], "r²SCAN+rVV10": [-0.52, 0.52, 8.7, 9.5, 10.1], "optB88-vdW": [-0.33, 0.54, 8.6, 9.4, 10.0], "RPBE": [-0.27, 0.53, 8.7, 9.5, 10.0], "bonds_at_the_saddle": "C–H 1.56 Å", "log10_prefactor": 14.1}, {"step": "CH2C(C)CH* → CHC(C)CH* + H*", "times": "2", "rev-vdW-DF2": [-0.18, 0.77, 6.0, 7.2, 8.0], "r²SCAN+rVV10": [-0.2, 0.83, 5.3, 6.6, 7.6], "optB88-vdW": [-0.12, 0.88, 4.8, 6.3, 7.2], "RPBE": [-0.14, 0.85, 5.2, 6.5, 7.5], "bonds_at_the_saddle": "C–H 1.57 Å", "log10_prefactor": 14.0}, {"step": "CHC(C)CH* → CHCC* + CH*", "times": "2", "rev-vdW-DF2": [-0.22, 0.77, 5.7, 7.1, 8.0], "r²SCAN+rVV10": [-0.29, 0.79, 5.5, 6.9, 7.9], "optB88-vdW": [-0.2, 0.79, 5.5, 6.9, 7.9], "RPBE": [-0.17, 0.78, 5.6, 7.0, 8.0], "bonds_at_the_saddle": "C–C 2.07 Å", "log10_prefactor": 13.8}, {"step": "CHCC* → CCC* + H*", "times": "2", "rev-vdW-DF2": [0.58, 1.24, 0.6, 2.7, 4.2], "r²SCAN+rVV10": [0.55, 1.25, 0.6, 2.7, 4.2], "optB88-vdW": [0.56, 1.3, -0.1, 2.2, 3.7], "RPBE": [0.61, 1.38, -0.8, 1.5, 3.2], "bonds_at_the_saddle": "C–H 1.56 Å", "log10_prefactor": 13.6}, {"step": "CCC* → C2* + C*", "times": "2", "rev-vdW-DF2": [-1.1, 0.71, 5.5, 6.8, 7.7], "r²SCAN+rVV10": [-1.14, 0.76, 5.0, 6.4, 7.4], "optB88-vdW": [-1.02, 0.68, 5.9, 7.1, 8.0], "RPBE": [-1.04, 0.64, 6.3, 7.4, 8.2], "bonds_at_the_saddle": "C–C 1.97 Å", "log10_prefactor": 13.1}, {"step": "CH* → C* + H*", "times": "2", "rev-vdW-DF2": [0.03, 0.78, 6.3, 7.5, 8.4], "r²SCAN+rVV10": [-0.04, 0.78, 6.2, 7.5, 8.4], "optB88-vdW": [0.02, 0.84, 5.6, 7.0, 7.9], "RPBE": [0.0, 0.78, 6.3, 7.5, 8.4], "bonds_at_the_saddle": "C–H 1.49 Å", "log10_prefactor": 14.4}, {"step": "B* + H* → BH*", "times": "4", "rev-vdW-DF2": [-0.05, 0.43, 8.0, 8.8, 9.3], "r²SCAN+rVV10": [0.05, 0.47, 7.5, 8.4, 9.0], "optB88-vdW": [-0.07, 0.46, 7.7, 8.5, 9.1], "RPBE": [-0.03, 0.47, 7.6, 8.4, 9.0], "bonds_at_the_saddle": "B–H 1.86 Å", "log10_prefactor": 12.5}, {"step": "BH* + H* → BH2*", "times": "4", "rev-vdW-DF2": [-0.14, 0.32, 8.4, 9.0, 9.5], "r²SCAN+rVV10": [-0.1, 0.37, 8.0, 8.7, 9.1], "optB88-vdW": [-0.12, 0.37, 7.9, 8.6, 9.1], "RPBE": [-0.09, 0.38, 7.8, 8.5, 9.0], "bonds_at_the_saddle": "B–H 1.82 Å", "log10_prefactor": 11.9}, {"step": "N(CH3)2* + BH2* → BH2N(CH3)2*", "times": "2", "rev-vdW-DF2": [0.28, 0.83, 3.5, 5.1, 6.2], "r²SCAN+rVV10": [0.42, 1.01, 1.6, 3.5, 4.9], "optB88-vdW": [0.27, 0.81, 3.7, 5.2, 6.3], "RPBE": [0.26, 0.69, 5.0, 6.3, 7.2], "bonds_at_the_saddle": "B–N 2.21 Å", "log10_prefactor": 12.4}, {"step": "BH2N(CH3)2* → BH2N(CH3)2(g)", "times": "2", "rev-vdW-DF2": [1.92, 1.92, -2.9, 0.6, 3.1], "r²SCAN+rVV10": [2.22, 2.22, -6.1, -1.9, 0.9], "optB88-vdW": [1.78, 1.78, -1.4, 1.9, 4.2], "RPBE": [0.77, 0.77, 9.4, 10.8, 11.8], "log10_prefactor": 17.5}, {"step": "BH2* + H* → BH3*", "times": "2", "rev-vdW-DF2": [0.24, 0.51, 7.3, 8.3, 8.9], "r²SCAN+rVV10": [0.31, 0.57, 6.6, 7.7, 8.4], "optB88-vdW": [0.23, 0.53, 7.1, 8.1, 8.8], "RPBE": [0.27, 0.54, 7.0, 8.0, 8.7], "bonds_at_the_saddle": "B–H 1.66 Å", "log10_prefactor": 12.7}, {"step": "BH3* → BH3(g)", "times": "2", "rev-vdW-DF2": [2.84, 2.84, -13.5, -8.2, -4.6], "r²SCAN+rVV10": [3.1, 3.1, -16.3, -10.5, -6.5], "optB88-vdW": [2.64, 2.64, -11.3, -6.5, -3.1], "RPBE": [2.29, 2.29, -7.6, -3.4, -0.5], "log10_prefactor": 16.7}, {"step": "2 C* → C2*", "rev-vdW-DF2": [-0.78, 1.27, -0.8, 1.6, 3.3], "r²SCAN+rVV10": [-0.82, 1.28, -0.8, 1.6, 3.2], "optB88-vdW": [-0.76, 1.18, 0.2, 2.4, 4.0], "RPBE": [-0.76, 1.16, 0.5, 2.6, 4.2], "bonds_at_the_saddle": "C–C 3.21 Å", "log10_prefactor": 12.8}, {"step": "C* + N* → CN*", "times": "2", "rev-vdW-DF2": [0.18, 0.96, 3.0, 4.8, 6.1], "r²SCAN+rVV10": [0.16, 1.02, 2.4, 4.3, 5.6], "optB88-vdW": [0.2, 0.99, 2.7, 4.5, 5.8], "RPBE": [0.17, 0.96, 3.0, 4.8, 6.0], "bonds_at_the_saddle": "C–N 1.98 Å", "log10_prefactor": 13.2}, {"step": "CN* + H* → HCN*", "times": "2", "rev-vdW-DF2": [0.33, 0.73, 5.0, 6.4, 7.4], "r²SCAN+rVV10": [0.4, 0.79, 4.4, 5.9, 7.0], "optB88-vdW": [0.34, 0.79, 4.5, 6.0, 7.0], "RPBE": [0.37, 0.77, 4.6, 6.1, 7.1], "bonds_at_the_saddle": "C–H 1.48 Å", "log10_prefactor": 12.9}, {"step": "HCN* → HCN(g)", "times": "2", "rev-vdW-DF2": [2.85, 2.85, -13.3, -8.0, -4.4], "r²SCAN+rVV10": [3.1, 3.1, -16.0, -10.2, -6.2], "optB88-vdW": [2.64, 2.64, -11.1, -6.2, -2.8], "RPBE": [1.91, 1.91, -3.3, 0.2, 2.7], "log10_prefactor": 17.0}, {"step": "2 H* → H2*", "times": "3", "rev-vdW-DF2": [0.9, 1.0, 2.9, 4.7, 6.0], "r²SCAN+rVV10": [1.05, 1.12, 1.6, 3.7, 5.1], "optB88-vdW": [0.91, 1.03, 2.6, 4.5, 5.8], "RPBE": [0.9, 1.0, 2.9, 4.7, 6.0], "bonds_at_the_saddle": "H–H 1.21 Å", "log10_prefactor": 13.5}, {"step": "H2* → H2(g)", "times": "3", "rev-vdW-DF2": [0.22, 0.22, 12.4, 12.7, 12.9], "r²SCAN+rVV10": [0.3, 0.3, 11.6, 12.0, 12.3], "optB88-vdW": [0.19, 0.19, 12.8, 13.0, 13.1], "RPBE": [0.03, 0.03, 13.0, 13.1, 13.1], "log10_prefactor": 14.7}, {"step": "Mo* → Mo(s)", "reaction_energy_eV": {"rev-vdW-DF2": -0.21, "r²SCAN+rVV10": -0.24, "optB88-vdW": -0.19, "RPBE": -0.17}}]}, {"dose": "B2H6", "sum": "4 BH3(g) + 3 C2* → 3 C2H4(g) + 4 B*", "steps": [{"step": "BH3(g) → BH3*", "times": "4", "rev-vdW-DF2": [-2.84, 0.0, 0.8, 2.4, 3.6], "r²SCAN+rVV10": [-3.1, 0.0, 0.1, 1.9, 3.2], "optB88-vdW": [-2.64, 0.0, 1.4, 2.9, 4.0], "RPBE": [-2.29, 0.0, 1.3, 2.9, 4.0]}, {"step": "BH3* → BH2* + H*", "times": "4", "rev-vdW-DF2": [-0.24, 0.27, 10.8, 11.2, 11.5], "r²SCAN+rVV10": [-0.31, 0.26, 10.8, 11.3, 11.6], "optB88-vdW": [-0.23, 0.3, 10.4, 10.9, 11.3], "RPBE": [-0.27, 0.27, 10.8, 11.2, 11.5], "bonds_at_the_saddle": "B–H 1.66 Å", "log10_prefactor": 13.6}, {"step": "BH2* → BH* + H*", "times": "4", "rev-vdW-DF2": [0.14, 0.47, 8.8, 9.6, 10.2], "r²SCAN+rVV10": [0.1, 0.46, 8.9, 9.6, 10.2], "optB88-vdW": [0.12, 0.49, 8.6, 9.4, 10.0], "RPBE": [0.09, 0.47, 8.7, 9.5, 10.1], "bonds_at_the_saddle": "B–H 1.82 Å", "log10_prefactor": 13.7}, {"step": "BH* → B* + H*", "times": "4", "rev-vdW-DF2": [0.05, 0.48, 7.9, 8.6, 9.2], "r²SCAN+rVV10": [-0.05, 0.43, 8.4, 9.1, 9.6], "optB88-vdW": [0.07, 0.53, 7.4, 8.2, 8.8], "RPBE": [0.03, 0.5, 7.6, 8.4, 9.0], "bonds_at_the_saddle": "B–H 1.86 Å", "log10_prefactor": 12.8}, {"step": "C2* + H* → CHC*", "times": "3", "rev-vdW-DF2": [0.3, 0.75, 5.0, 6.4, 7.3], "r²SCAN+rVV10": [0.37, 0.81, 4.3, 5.8, 6.9], "optB88-vdW": [0.32, 0.8, 4.4, 5.9, 7.0], "RPBE": [0.32, 0.77, 4.7, 6.1, 7.1], "bonds_at_the_saddle": "C–H 1.50 Å", "log10_prefactor": 12.9}, {"step": "CHC* + H* → C2H2*", "times": "3", "rev-vdW-DF2": [0.32, 0.83, 4.1, 5.7, 6.7], "r²SCAN+rVV10": [0.39, 0.9, 3.3, 5.0, 6.2], "optB88-vdW": [0.33, 0.87, 3.7, 5.3, 6.4], "RPBE": [0.34, 0.86, 3.8, 5.4, 6.5], "bonds_at_the_saddle": "C–H 1.56 Å", "log10_prefactor": 13.0}, {"step": "C2H2* + H* → CH2CH*", "times": "3", "rev-vdW-DF2": [0.82, 1.03, 2.0, 3.9, 5.2], "r²SCAN+rVV10": [0.92, 1.11, 1.0, 3.1, 4.6], "optB88-vdW": [0.65, 1.06, 1.6, 3.6, 5.0], "RPBE": [0.54, 1.05, 1.7, 3.6, 5.0], "bonds_at_the_saddle": "C–H 1.46 Å", "log10_prefactor": 12.9}, {"step": "CH2CH* + H* → C2H4*", "times": "3", "rev-vdW-DF2": [0.08, 0.77, 4.7, 6.1, 7.1], "r²SCAN+rVV10": [0.12, 0.86, 3.7, 5.3, 6.5], "optB88-vdW": [0.08, 0.81, 4.2, 5.7, 6.8], "RPBE": [0.07, 0.8, 4.3, 5.9, 6.9], "bonds_at_the_saddle": "C–H 1.54 Å", "log10_prefactor": 12.8}, {"step": "C2H4* → C2H4(g)", "times": "3", "rev-vdW-DF2": [1.56, 1.56, 0.1, 2.9, 4.9], "r²SCAN+rVV10": [1.79, 1.79, -2.4, 0.9, 3.1], "optB88-vdW": [1.48, 1.48, 0.9, 3.6, 5.5], "RPBE": [0.8, 0.8, 8.1, 9.6, 10.6], "log10_prefactor": 16.6}]}]}, "competing_reactions": {"fastest_steps_of_each_reactant_and_ligand": {"Mo((CH3)3CN)2(N(CH3)2)2*": [{"step": "Mo((CH3)3CN)2(N(CH3)2)2* + H* → Mo((CH3)3CN)2(N(CH3)2)* + HN(CH3)2*", "note": "Its top isn't a converged saddle, but is held where a learned potential's was.", "rev-vdW-DF2": [-1.17, 0.0, 13.0, 13.1, 13.1], "r²SCAN+rVV10": [-1.02, 0.0, 13.0, 13.1, 13.1], "optB88-vdW": [-1.26, 0.08, 12.5, 12.6, 12.6], "RPBE": [-2.31, 0.0, 13.0, 13.1, 13.1], "log10_prefactor": 13.1}, {"step": "Mo((CH3)3CN)2(N(CH3)2)2* → Mo((CH3)3CN)2(CH3NCH2)(N(CH3)2)* + H*", "rev-vdW-DF2": [-0.84, 0.12, 12.4, 12.5, 12.5], "r²SCAN+rVV10": [-0.9, 0.13, 12.3, 12.4, 12.5], "optB88-vdW": [-0.79, 0.18, 11.8, 12.0, 12.1], "RPBE": [-0.71, 0.14, 12.2, 12.3, 12.4], "bonds_at_the_saddle": "C–H 1.47 Å", "log10_prefactor": 13.5}, {"step": "Mo((CH3)3CN)2(N(CH3)2)2* → Mo((CH3)3CN)(N(CH3)2)2* + (CH3)3CN*", "rev-vdW-DF2": [-1.7, 0.15, 10.8, 11.2, 11.5], "r²SCAN+rVV10": [-1.6, 0.2, 10.3, 10.8, 11.1], "optB88-vdW": [-1.74, 0.09, 11.5, 11.8, 11.9], "RPBE": [-2.6, 0.02, 12.3, 12.4, 12.5], "bonds_at_the_saddle": "Mo–N 2.60 Å", "log10_prefactor": 12.5}, {"step": "Mo((CH3)3CN)2(N(CH3)2)2* → Mo((CH3)3CN)2(N(CH3)2)2(g)", "rev-vdW-DF2": [4.77, 4.77, -26.9, -17.9, -11.7], "r²SCAN+rVV10": [5.59, 5.59, -35.5, -25.1, -17.8], "optB88-vdW": [4.68, 4.68, -25.9, -17.2, -11.1], "RPBE": [0.34, 0.34, 13.0, 13.1, 13.1], "log10_prefactor": 24.0}], "BH3*": [{"step": "BH3* → BH2* + H*", "values": "as above"}, {"step": "BH3* → BH3(g)", "values": "as above"}], "(CH3)3CN*": [{"step": "(CH3)3CN* → CH3C(CH2)(CH3)N* + H*", "rev-vdW-DF2": [-0.18, 0.64, 7.3, 8.2, 8.8], "r²SCAN+rVV10": [-0.28, 0.65, 7.2, 8.1, 8.7], "optB88-vdW": [-0.11, 0.73, 6.3, 7.4, 8.1], "RPBE": [-0.01, 0.81, 5.5, 6.7, 7.6], "bonds_at_the_saddle": "C–H 1.54 Å", "log10_prefactor": 13.8}], "N(CH3)2*": [{"step": "N(CH3)2* → CH3NCH2* + H*", "rev-vdW-DF2": [-0.3, 0.61, 7.2, 8.2, 8.8], "r²SCAN+rVV10": [-0.33, 0.66, 6.7, 7.7, 8.5], "optB88-vdW": [-0.26, 0.68, 6.5, 7.6, 8.4], "RPBE": [-0.24, 0.64, 6.9, 7.9, 8.6], "bonds_at_the_saddle": "C–H 1.55 Å", "log10_prefactor": 13.6}]}, "the_precursor_alone": {"about": "One dose and purge of the precursor on the clean face at 400 °C, in rev-vdW-DF2's simulation.", "gases_given_off_less_taken_up_per_nm2": {"H2(g)": 19, "N2(g)": 5.0, "CH3C(CH2)CH3(g)": 4.9, "Mo((CH3)3CN)2(N(CH3)2)2(g)": -2.6, "CH3NCH2(g)": 0.34, "HN(CH3)2(g)": 0.081}, "left_on_each_nm2": {"C2*": 5.6, "Mo*": 0.97, "N*": 0.21, "C*": 0.059}, "one_of_its_routes": "Mo((CH3)3CN)2(N(CH3)2)2(g) → Mo(s) + 2 CH3C(CH2)CH3(g) + 7 H2(g) + 2 N2(g) + 2 C2*", "steps": [{"step": "Mo((CH3)3CN)2(N(CH3)2)2(g) → Mo((CH3)3CN)2(N(CH3)2)2*", "values": "as above"}, {"step": "Mo((CH3)3CN)2(N(CH3)2)2* → Mo((CH3)3CN)2(CH3NCH2)(N(CH3)2)* + H*", "values": "as above"}, {"step": "Mo((CH3)3CN)2(CH3NCH2)(N(CH3)2)* → Mo((CH3)3CN)2(N(CH3)2)* + CH3NCH2*", "rev-vdW-DF2": [-1.24, 0.16, 10.7, 11.0, 11.2], "r²SCAN+rVV10": [-1.22, 0.13, 11.0, 11.2, 11.4], "optB88-vdW": [-1.33, 0.16, 10.7, 11.0, 11.2], "RPBE": [-2.09, 0.05, 11.9, 12.0, 12.1], "bonds_at_the_saddle": "Mo–N 2.81 Å", "log10_prefactor": 12.4}, {"step": "Mo((CH3)3CN)2(N(CH3)2)* → Mo((CH3)3CN)2* + N(CH3)2*", "values": "as above"}, {"step": "Mo((CH3)3CN)2* → Mo(CH3C(CH2)(CH3)N)((CH3)3CN)* + H*", "values": "as above"}, {"step": "Mo(CH3C(CH2)(CH3)N)((CH3)3CN)* → Mo((CH3)3CN)* + CH3C(CH2)(CH3)N*", "values": "as above"}, {"step": "Mo((CH3)3CN)* → Mo(CH3C(CH2)(CH3)N)* + H*", "values": "as above"}, {"step": "Mo(CH3C(CH2)(CH3)N)* → Mo* + CH3C(CH2)(CH3)N*", "values": "as above"}, {"step": "CH3C(CH2)(CH3)N* → CH3C(CH2)CH3* + N*", "times": "2", "values": "as above"}, {"step": "CH3C(CH2)CH3* → CH3C(CH2)CH3(g)", "times": "2", "rev-vdW-DF2": [1.38, 1.38, 2.6, 5.2, 7.0], "r²SCAN+rVV10": [1.63, 1.63, -0.1, 3.0, 5.1], "optB88-vdW": [1.32, 1.32, 3.3, 5.7, 7.4], "RPBE": [0.14, 0.14, 13.0, 13.1, 13.1], "log10_prefactor": 17.3}, {"step": "N(CH3)2* → CH3NCH2* + H*", "values": "as above"}, {"step": "CH3NCH2* → CH3NCH* + H*", "times": "2", "rev-vdW-DF2": [-0.12, 0.51, 9.1, 9.9, 10.4], "r²SCAN+rVV10": [-0.21, 0.52, 9.0, 9.8, 10.3], "optB88-vdW": [-0.04, 0.55, 8.7, 9.5, 10.1], "RPBE": [0.03, 0.49, 9.3, 10.1, 10.5], "bonds_at_the_saddle": "C–H 1.62 Å", "log10_prefactor": 14.3}, {"step": "CH3NCH* → CH3NC* + H*", "times": "2", "rev-vdW-DF2": [-0.39, 0.32, 10.4, 10.8, 11.1], "r²SCAN+rVV10": [-0.42, 0.34, 10.2, 10.7, 11.0], "optB88-vdW": [-0.38, 0.37, 9.9, 10.4, 10.8], "RPBE": [-0.42, 0.34, 10.2, 10.7, 11.0], "bonds_at_the_saddle": "C–H 1.44 Å", "log10_prefactor": 13.7}, {"step": "CH3NC* → CH2NC* + H*", "times": "2", "rev-vdW-DF2": [-0.07, 0.69, 6.4, 7.5, 8.2], "r²SCAN+rVV10": [-0.15, 0.68, 6.6, 7.6, 8.3], "optB88-vdW": [-0.03, 0.78, 5.5, 6.7, 7.6], "RPBE": [0.06, 0.85, 4.8, 6.1, 7.1], "bonds_at_the_saddle": "C–H 1.49 Å", "log10_prefactor": 13.6}, {"step": "CH2NC* → CHNC* + H*", "times": "2", "rev-vdW-DF2": [-0.32, 0.39, 10.1, 10.6, 10.9], "r²SCAN+rVV10": [-0.38, 0.38, 10.1, 10.6, 11.0], "optB88-vdW": [-0.3, 0.44, 9.6, 10.1, 10.6], "RPBE": [-0.4, 0.35, 10.5, 10.9, 11.2], "bonds_at_the_saddle": "C–H 1.51 Å", "log10_prefactor": 14.0}, {"step": "CHNC* → CN* + CH*", "times": "2", "rev-vdW-DF2": [-0.98, 0.66, 6.6, 7.7, 8.6], "r²SCAN+rVV10": [-1.08, 0.63, 6.9, 8.0, 8.8], "optB88-vdW": [-0.92, 0.7, 6.1, 7.3, 8.2], "RPBE": [-0.73, 0.83, 4.8, 6.2, 7.3], "bonds_at_the_saddle": "N–C 1.79 Å", "log10_prefactor": 13.5}, {"step": "CN* → C* + N*", "times": "2", "rev-vdW-DF2": [-0.18, 0.78, 5.0, 6.4, 7.4], "r²SCAN+rVV10": [-0.16, 0.86, 4.1, 5.7, 6.8], "optB88-vdW": [-0.2, 0.79, 5.0, 6.4, 7.4], "RPBE": [-0.17, 0.79, 4.9, 6.3, 7.3], "bonds_at_the_saddle": "C–N 1.98 Å", "log10_prefactor": 13.3}, {"step": "CH* → C* + H*", "times": "2", "values": "as above"}, {"step": "2 C* → C2*", "times": "2", "values": "as above"}, {"step": "2 H* → H2*", "times": "7", "values": "as above"}, {"step": "H2* → H2(g)", "times": "7", "values": "as above"}, {"step": "2 N* → N2*", "times": "2", "rev-vdW-DF2": [1.75, 1.91, -6.9, -3.4, -0.9], "r²SCAN+rVV10": [1.78, 1.98, -7.8, -4.1, -1.5], "optB88-vdW": [1.78, 1.94, -7.2, -3.7, -1.1], "RPBE": [1.71, 1.89, -6.8, -3.3, -0.8], "bonds_at_the_saddle": "N–N 1.68 Å", "log10_prefactor": 13.3}, {"step": "N2* → N2(g)", "times": "2", "rev-vdW-DF2": [1.41, 1.41, 1.6, 4.1, 5.9], "r²SCAN+rVV10": [1.54, 1.54, 0.1, 2.9, 4.9], "optB88-vdW": [1.26, 1.26, 3.2, 5.4, 7.0], "RPBE": [0.43, 0.43, 12.0, 12.7, 13.1], "log10_prefactor": 16.5}, {"step": "Mo* → Mo(s)", "values": "as above"}]}, "by_thermodynamics": {"about": "Each reactant's most favourable overall reaction by itself or with the film, whatever its rate, among the calculated solids and this network's gases, by rev-vdW-DF2's free energy at 300 °C.", "Mo((CH3)3CN)2(N(CH3)2)2": {"reaction": "31 Mo(s) + Mo((CH3)3CN)2(N(CH3)2)2(g) → 12 Mo2C(s) + 4 Mo2N(s) + 15 H2(g)", "electronic energy, and free energy at 200, 300 and 400 °C with each gas at 1 bar, in eV": {"rev-vdW-DF2": [-6.05, -17.39, -19.0, -20.66], "r²SCAN+rVV10": [-3.87, -15.22, -16.82, -18.49], "optB88-vdW": [-5.37, -16.71, -18.32, -19.98], "RPBE": [-0.88, -12.23, -13.83, -15.5]}, "agreement": "The functionals agree on the sign at 300 °C, where they differ by up to 5.17 eV, or 30% of its mean size."}, "B2H6": {"reaction": "2 Mo(s) + B2H6(g) → 2 MoB(s) + 3 H2(g)", "electronic energy, and free energy at 200, 300 and 400 °C with each gas at 1 bar, in eV": {"rev-vdW-DF2": [-2.15, -3.48, -3.68, -3.89], "r²SCAN+rVV10": [-2.09, -3.41, -3.61, -3.82], "optB88-vdW": [-1.77, -3.1, -3.3, -3.51], "RPBE": [-1.76, -3.09, -3.29, -3.5]}, "agreement": "The functionals agree on the sign at 300 °C, where they differ by up to 0.39 eV, or 11% of its mean size."}}, "decomposition_in_the_gas": {"method": "Single points in Gaussian bases in our DFT code, on PBE0-D3(BJ) structures, for the single steps that a search with the learned potential OrbMol-v2 found likeliest. Saddles have transition-state theory's rates, and bonds that break without one a ceiling, from rejoining at every collision. The rates are for 10 Pa of the vapour in 100 Pa of N2, and are forward ones alone, so less is lost where the products rejoin. Surfaces, chains and routes of several steps aren't counted, and can be far faster. Against 5 measured rates of silanes' and aluminium alkyls' eliminations at high pressure, the rates were off by a mean factor of 18.1 in ωB97M-V, 19.8 in PBE0-D3(BJ) and 86.0 in r²SCAN-D4. As free-energy barriers, in ωB97M-V, 8 differences between them of over 0.2 eV (0.68 on average) were 29% off, and 100% had the right sign. So ωB97M-V missed our pass mark (tenfold, with differences under 50% off and 85% right in sign). No transition metal's rate was checked, nor the slowing at low pressure. These rates aren't in the simulation.", "Mo((CH3)3CN)2(N(CH3)2)2": {"fastest_at_400_°C": "Mo((CH3)3CN)2(N(CH3)2)2 → Mo(CH3C(CH3)N)((CH3)3CN)(N(CH3)2)2 + CH3", "log10 of a ceiling on the calculated channels' forward rate per second at 200, 300 and 400 °C": {"ωB97M-V": [-6.4, -2.9, 0.1], "PBE0-D3(BJ)": [-5.2, -2.0, 0.5], "r²SCAN-D4": [-5.2, -1.6, 1.5], "ωB97M(2)": [-6.3, -3.0, -0.6]}}, "B2H6": {"fastest_at_400_°C": "BH3 → BH + H2", "doubts": ["These are the rates of the route through single BH3 alone, and neither the vapour's rate nor a ceiling on it: at 300 °C it's mostly oligomers, which may decompose far faster by themselves.", "The splitting of B2H6 isn't counted as decomposition. In ωB97M-V, under 0.1% of the formula units in 10 Pa are single BH3 at 100 °C, and 12.3% at 400 °C. The total lacks their reactions with each other, and the oligomers' own channels."], "log10 of the calculated channels' forward rate per second at 200, 300 and 400 °C": {"ωB97M-V": [-31.9, -23.5, -17.6], "PBE0-D3(BJ)": [-34.6, -25.7, -19.4], "r²SCAN-D4": [-33.9, -25.1, -19.0], "ωB97M(2)": [-32.9, -24.3, -18.2], "CCSD(T)": [-30.6, -22.4, -16.6]}}}}, "simulated_growth": {"about": "Simulated every 25 °C. Growth is the metal's atoms a nm² in the last cycle, and counts from 0.15. It's unlimited, as in chemical vapour deposition, if it's over 30 or if a dose of the precursor by itself still deposits over a quarter as much after 200 to 1,900 s of it, on the shared steps, which lack any traps or routes that this cycle's add. That deposit may then still be changing, by tenfold or more. What one reactant deposits otherwise is named at about that share, and etching is a net loss of the metal. Such rates assume an endless supply of gas. Self-limited growth needn't be saturated, since the cycle may clear the residues that stop a reactant by itself. A window is where growth is self-limited, the metal's share of the deposit is within 9 at.% of the film's, the precursor doesn't go on depositing with its residues, and no foreign solid is named. One is named only if it's favoured at the end of every dose (in unlimited growth, of the precursor's), among the elements and the incomplete set of compounds, nearly all binary, that were calculated. The face also has to hold over one atom a nm² of each of its foreign elements, even if only in whole ligands, so a solid may be favoured within a window too. Of several, the one that gains most for each of its atoms is named, though another may be more stable. All four functionals put every checked deposition from a halide, a carbonyl or RuO4 too far uphill, by about half of its enthalpy's mean size, so a lack of growth, or etching, may be false even where they agree.", "doubt": "The precursor's carbon has no sink in the model's main runs, so any that stays shuts the face, and limits the growth by assumption. A lack of deposition by the precursor alone, or a window's upper end, is therefore no sign that it's stable. In the other limit, if its carbon can also become graphite with no barrier, which may be too easy, the precursor alone first goes on depositing at 225 °C in rev-vdW-DF2. Only bare C atoms and chains become graphite, so any other fragments can jam the face, and delay that by over 100 K. Near or below the simulated amounts of B*, DFT's layers rebuild the face or react, so their saturation is unsure, and a real face may go on reacting.", "rev-vdW-DF2": {"outcomes": {"50 °C": "no growth of Mo, with solid C favoured", "75 to 150 °C": "no growth of Mo, with solid BN favoured", "175 to 650 °C": "no growth of Mo, with solid B favoured"}, "°C": [100, 150, 200, 250, 300, 350, 400], "Mo in a cycle": [0, 0, 0.0056, 0, 0, 0, 0], "Mo from the precursor alone, with no sink for its carbon": [0, 0.0072, 0, 0.026, 0, 0, 0], "Mo from the precursor alone, if its residues can form solids, and its carbon graphite, with no barrier": [0.0074, 0.011, 0.027, 0.59, 4.0, 18, 35], "C left in broken ligands by its first dose": [7.8, 7.4, 5.5, 5.7, 6.4, 9.6, 11], "at_400_°C_where_the_cycles_give_no_growth": {"left_on_each_nm2": {"B*": 25, "C2*": 5.8, "Mo*": 0.97}, "most_limiting_step": "None was confirmed. Making Mo((CH3)3CN)2(N(CH3)2)2* → Mo((CH3)3CN)2(N(CH3)2)* + N(CH3)2* ten times faster both ways raises the growth a few cycles later from 6.4e-05 to 0.00022, the most of 27 tried that pile up no residue, but that gain fades. Over the last 20 of 200 more cycles the mean growth is 3.7e-05 with that haste, and 2.5e-05 without. No other step was followed so long."}}, "r²SCAN+rVV10": {"outcomes": {"50 °C": "no growth of Mo, with solid C favoured", "75 to 175 °C": "no growth of Mo, with solid BN favoured", "200 to 650 °C": "no growth of Mo, with solid B favoured"}, "°C": [100, 150, 200, 250, 300, 350, 400], "Mo in a cycle": [0, 0, 0, 0.005, 0, 0, 0], "Mo from the precursor alone, with no sink for its carbon": [0, 0.024, 0, 0.0097, 0.0096, 0, 0], "Mo from the precursor alone, if its residues can form solids, and its carbon graphite, with no barrier": [0, 0.021, 0.0061, 0.26, 2.3, 14, 58], "C left in broken ligands by its first dose": [7.9, 7.5, 4.6, 6.4, 6.5, 8.3, 11], "at_400_°C_where_the_cycles_give_no_growth": {"left_on_each_nm2": {"B*": 25, "C2*": 5.8, "Mo*": 0.56}, "most_limiting_step": "None was confirmed. Making 2 N* → N2* ten times faster both ways raises the growth a few cycles later from 3.8e-05 to 0.00011, the most of 22 tried that pile up no residue, but that gain fades. Over the last 20 of 200 more cycles the mean growth is 7.3e-06 with that haste, and 9.1e-06 without. No other step was followed so long."}}, "optB88-vdW": {"outcomes": {"50 to 175 °C": "no growth of Mo, with solid BN favoured", "200 to 650 °C": "no growth of Mo, with solid B favoured"}, "°C": [100, 150, 200, 250, 300, 350, 400], "Mo in a cycle": [0, 0, 0.0069, 0.0071, 0, 0, 0], "Mo from the precursor alone, with no sink for its carbon": [0, 0.025, 0, 0.029, 0.012, 0, 0], "Mo from the precursor alone, if its residues can form solids, and its carbon graphite, with no barrier": [0, 0.023, 0.012, 0.24, 1.6, 9.3, 45], "C left in broken ligands by its first dose": [7.7, 7.3, 4.6, 5.6, 6.2, 8.5, 11], "at_400_°C_where_the_cycles_give_no_growth": {"left_on_each_nm2": {"B*": 24, "C2*": 5.8, "Mo*": 1.2}, "most_limiting_step": "Mo((CH3)3CN)2(N(CH3)2)2* → Mo((CH3)3CN)2(N(CH3)2)* + N(CH3)2*, in the dose and purge of Mo((CH3)3CN)2(N(CH3)2)2. Its barrier on the bare face is 0.11 eV. Made ten times faster both ways, it raises the growth a few cycles later from 0.00022 to 0.00046, the most of 32 tried that pile up no residue. Over the last 20 of 200 more cycles the mean growth is 0.00014 with that haste, and 7.3e-05 without."}}, "RPBE": {"outcomes": {"50 to 150 °C": "no growth of Mo, with solid MoB2 favoured", "175 to 650 °C": "no growth of Mo, with solid B favoured"}, "°C": [100, 150, 200, 250, 300, 350, 400], "Mo in a cycle": [0, 0, 0, 0, 0, 0, 0], "Mo from the precursor alone, with no sink for its carbon": [0, 0, 0, 0, 0, 0, 0], "Mo from the precursor alone, if its residues can form solids, and its carbon graphite, with no barrier": [0, 0, 0, 0, 0, 0, 0], "C left in broken ligands by its first dose": [0.16, 0.043, 0.011, 0, 0, 0, 0], "at_400_°C_where_the_cycles_give_no_growth": {"left_on_each_nm2": {"B*": 24, "Mo*": 1.9}, "most_limiting_step": "Mo((CH3)3CN)2(N(CH3)2)2* → Mo((CH3)3CN)2(N(CH3)2)* + N(CH3)2*, in the dose and purge of Mo((CH3)3CN)2(N(CH3)2)2. Its barrier on the bare face is 0.02 eV. Made ten times faster both ways, it raises the growth a few cycles later from 0.00019 to 0.00036, the most of 39 tried that pile up no residue. Over the last 20 of 200 more cycles the mean growth is 0.00031 with that haste, and 0.00017 without."}}, "rev-vdW-DF2, if every adsorbate crowds every other": {"50 to 75 °C": "no growth of Mo, with solid MoN favoured", "100 to 150 °C": "no growth of Mo, with solid BN favoured", "175 °C": "no growth of Mo, with solid MoB favoured", "200 °C": "no growth of Mo, with solid MoB2 favoured", "225 to 250 °C": "no growth of Mo, with solid MoB2 favoured; the precursor by itself deposits more if its residues can form MoN", "275 °C": "no growth of Mo, with solid MoB2 favoured; the precursor by itself deposits more if its residues can form Mo2C", "300 to 400 °C": "no growth of Mo, with solid MoB favoured", "425 to 650 °C": "no growth of Mo, with solid MoB2 favoured; the precursor by itself deposits more if its residues can form MoC"}}, "one_simulated_cycle": {"about": "Cycle 100 of rev-vdW-DF2's simulation at 400 °C, on each nm². Only the largest amounts are given.", "doses": [{"dose": "Mo((CH3)3CN)2(N(CH3)2)2", "gases_given_off_less_taken_up": {}, "left_after_its_purge": {"B*": 25, "C2*": 5.8, "Mo*": 0.97}}, {"dose": "B2H6", "gases_given_off_less_taken_up": {}, "left_after_its_purge": {"B*": 25, "C2*": 5.8, "Mo*": 0.97}}]}, "simulated_window_up_to_400_°C": {"rev-vdW-DF2": "none", "r²SCAN+rVV10": "none", "optB88-vdW": "none", "RPBE": "none", "agreement": "No functional has one.", "rev-vdW-DF2, if every adsorbate crowds every other": "none"}}